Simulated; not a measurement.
{"formula": "Hf4Fe2Al5", "space_group": "P2/m", "property": "magnetic ordering temperature, exchange couplings and magnons", "method": {"name": "r²SCAN linear response, with a classical Monte Carlo", "program": "The DFT code and UppASD 6.0.2"}, "notes": ["The spins are turned slightly, with all the electrons free to relax, and the energy is mapped on E = −Σ J e·e over pairs of unit vectors, so a positive J favours parallel spins.", "The Curie–Weiss temperature is much rougher than an ordering temperature, and can have the wrong sign where couplings compete.", "A coupling's neighbours are the number of such pairs that an atom of its first site has, on average.", "An element's sites are numbered as they come in the structure.", "The values leave out spin–orbit coupling.", "The remaining notes are on the crystal's structure and ground state.", "r²SCAN puts the magnetic metals Cr, Fe and Co too low in energy beside many of their compounds, so one that has been made can seem unstable, most of all where that element is among its competing phases.", "r²SCAN can give a metal moments that are too large, or that the real one lacks, and can choose the wrong order."], "caution": "Some of these results are doubtful; see the notes after them.", "values": {"curie_temperature_K": 232, "mean_field_temperature_K": 470, "curie_weiss_temperature_K": 470, "model_keeps_the_order": true, "magnon_bandwidth_meV": 609, "spin_wave_stiffness_meV_Å2": 836, "exchange_stiffness_pJ_per_m": 2.9, "mean_spins_with_what_they_induce_μB": {"Fe": 0.82}, "chief_couplings": [{"pair": "Fe–Fe", "distance_Å": 2.52, "neighbours": 1, "J_meV": 78.8}, {"pair": "Fe–Fe", "distance_Å": 3.21, "neighbours": 2, "J_meV": 17.6}, {"pair": "Fe–Fe", "distance_Å": 4.08, "neighbours": 2, "J_meV": -12.2}, {"pair": "Fe–Fe", "distance_Å": 6.41, "neighbours": 2, "J_meV": 7.6}, {"pair": "Fe–Fe", "distance_Å": 6.89, "neighbours": 2, "J_meV": -2.4}, {"pair": "Fe–Fe", "distance_Å": 7.19, "neighbours": 2, "J_meV": 1.3}, {"pair": "Fe–Fe", "distance_Å": 8.89, "neighbours": 2, "J_meV": 1.3}]}, "structure": {"cell": {"a": 6.952, "b": 3.206, "c": 8.679, "beta": 94.68}, "sites": [["Hf", "2m", 0.2756, 0, 0.5578], ["Hf", "2m", 0.3259, 0, 0.1417], ["Fe", "2n", 0.4287, 0.5, 0.3616], ["Al", "1b", 0, 0.5, 0], ["Al", "2n", 0.0484, 0.5, 0.3191], ["Al", "2n", 0.3267, 0.5, 0.8502]], "relaxed_in": "r²SCAN", "starting_structure": "a calculated one from the Alexandria database"}, "ground_state": {"method": "r²SCAN", "program": "dft", "energy_above_hull_meV_per_atom": 159, "magnetic_order": "ferromagnetic"}, "notes_on_the_results": {"notes": ["In this calculation it is a metal. The moments on Hf1 (0.23 μB) and Hf2 (0.21 μB) count as induced, and not as spins. Induced moments are by Hirshfeld's partitioning.", "All of one atom's couplings add up to: Fe +121 meV. The model fades them out between 12 and 24 Å, and each sum is of the faded ones, though the chief couplings are given whole.", "In the model this order is stable against every small turn, so no spiral, canting or other order lies lower.", "Moments this small change their size as they turn, which the model leaves out, so the temperatures may be wrong by a factor of two or more.", "The magnons are from linear spin-wave theory without anisotropy. Their stiffness is the geometric mean of three principal values that run from 420 to 1600 meV Å². The higher magnons would be broadened by the electrons' spin flips. The model holds these small moments at a fixed size, so its magnons may be far off.", "The response is on a k-mesh of 448 points, with a smearing of 0.1 eV.", "A metal's distant couplings converge slowly. In our test on 142 metals of up to 16 atoms, by the force theorem, a k-mesh 1.5 times as fine, with the couplings faded out by 36 Å, changed the mean-field temperature by a median 1%. It changed those stiffnesses and magnon speeds that we would give as values by a median 3%, and one in ten by over 14%, and it reversed the order's stability against small turns in 9 of the metals."]}, "run_times": {"this_property": ["r²SCAN single point (11 atoms, 84 k-points, spin-polarised, light settings): 28 s on 4 vCPUs (Intel Xeon).", "r²SCAN single point with exchange couplings (11 atoms, 448 k-points, spin-polarised): 6.5 min on 16 vCPUs (Intel Xeon).", "UppASD, classical Heisenberg Monte Carlo temperature scan with the model's ground state and spin waves (2 spins and 617 couplings per cell, supercells of some thousands of spins): 4.5 min on 2 vCPUs (AMD EPYC).", "Together these used 1.9 vCPU-hours."]}}